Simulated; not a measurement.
{"formula": "Zr3N", "space_group": "R-3c", "property": "relaxed structure and formation energy", "method": {"name": "r²SCAN", "program": "dft", "known_error": "On compounds other than oxides and halides in our tests, it missed measured formation enthalpies by 0.06 eV per atom and volumes by 1.6% on average. Its competing phases and elements may have used one too. Put on one zero, their energies agreed within 0.13 meV per atom in nine of ten, but about one magnetic run in fifty ended in another state."}, "notes": ["A learned potential took the relaxation's first steps, and DFT finished it. No distortion of lower symmetry was looked for, except any that an order of spins or orbitals brings, so the crystal may be unstable against one.", "The hull is built from a list of measured and predicted phases of these elements, in the same method. Most of those were relaxed by a learned potential and then loosely by DFT, which in a few left the potential's cell as it was.", "In our tests the cohesive energies of 22 transition metals missed by 0.4 eV per atom on average, and a compound carries its elements' errors in proportion.", "The states at the Fermi level are averaged over about 0.1 eV.", "The formation energy is relative to ω-Zr (lower in r²SCAN than its usual form) and N₂ molecules."], "structure": {"cell": {"a": 5.672, "c": 15.718}, "sites": [["Zr", "18e", 0.3488, 0, 0.25], ["N", "6b", 0, 0, 0]], "relaxed_in": "r²SCAN", "before_relaxation": {"source": "a calculated one, made by putting other elements into a structure from the Materials Project or the Crystallography Open Database and relaxing it with the learned potential PET-OMat", "space_group": "R-3c", "cell": {"a": 5.669, "c": 15.729}, "sites": [["Zr", "18e", 0.3469, 0, 0.25], ["N", "6b", 0, 0, 0]]}}, "values": {"formation_energy_eV_per_atom": -1.024, "energy_above_hull_meV_per_atom": 13, "cohesive_energy_eV_per_atom": 6.49, "band_gap_eV": 0.0, "states_at_fermi_level_per_eV_per_atom": 0.78, "unenhanced_sommerfeld_coefficient_mJ_per_K2_per_mol_of_atoms": 1.84, "density_g_per_cm3": 6.55, "volume_Å3_per_atom": 18.25, "magnetic_order": "none", "dimensions_of_bonding": 3, "is_polar": false, "nearest_neighbours_Å": {"Zr–N": 2.27}, "neighbours": {"Zr": "2 N at 2.27 Å (135° apart) and 12 Zr at 3.20 to 3.43 Å", "N": "6 Zr at 2.27 Å [NZr₆ octahedron]"}, "lowest_mixture_of_other_formulas": [{"formula": "Zr4N", "space_group": "Cmce", "share_of_atoms": 0.625, "formation_energy_eV_per_atom": -0.83, "structure_is_from": "Alexandria"}, {"formula": "Zr2N", "space_group": "P4_2/mnm", "share_of_atoms": 0.375, "formation_energy_eV_per_atom": -1.38, "structure_is_from": "the Materials Project"}], "energy_above_that_mixture_meV_per_atom": 13}, "notes_on_the_results": {"notes": ["Another structure of this formula, one from Alexandria in space group Cmme, lies 49 meV per atom above the crystal.", "No lower state came from starting with parallel or opposed spins."]}, "run_times": {"relaxation_and_ground_state": ["The learned potential PET-MAD, first guess at the structure, which DFT may not use (8 atoms): 9 s on 4 vCPUs (Intel Xeon).", "r²SCAN single point, 12 runs (8 atoms): from 6 s (6×6×6 k-mesh, light settings) to 27 s (6×6×6 k-mesh, spin-polarised, light settings) on 4 vCPUs (AMD EPYC), summing to 2.7 min.", "r²SCAN single point, 4 runs (16 atoms, 108 k-points, spin-polarised, light settings): 5 to 9 s each on 16 vCPUs (AMD EPYC), summing to 28 s.", "r²SCAN relaxation (8 atoms, 320 k-points, 5 steps): 9 s on 16 vCPUs (AMD EPYC).", "r²SCAN single point with band energies (8 atoms, 7×7×7 k-mesh, bands at 189 k-points): 7 s on 16 vCPUs (AMD EPYC).", "Together these used 23 vCPU-minutes."]}}